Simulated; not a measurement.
{"formula": "Zr6InBi2", "space_group": "P-62m", "property": "Bader charges", "method": {"name": "r²SCAN, with Bader's analysis of the density", "program": "our DFT code", "known_error": "In our tests on over 100 crystals, our DFT code's and VASP's mean charges of an element differed by 0.01 e in the median, and by about 0.3 e at most, in perchlorates, where our DFT code's match a calculation with all the electrons."}, "notes": ["A Bader charge is not an oxidation state: in a salt it's usually smaller, and in an alloy it also counts how the atoms share the space.", "Our own script averages the atoms' charges, and gives any maximum of the density on a bond between two like atoms of a non-metal or metalloid to those atoms.", "Electrons between the atoms, as in an electride, count as an atom's unless the density has a maximum there.", "The values leave out spin–orbit coupling."], "values": {"mean_charges_e": {"Zr": 0.9, "In": -1.9, "Bi": -1.75}, "mean_basin_volumes_Å3": {"Zr": 19.7, "In": 28.0, "Bi": 33.6}}, "structure": {"cell": {"a": 7.809, "c": 4.044}, "sites": [["Zr", "3f", 0.4031, 0, 0], ["Zr", "3g", 0.7492, 0, 0.5], ["In", "1a", 0, 0, 0], ["Bi", "2d", "1/3", "2/3", 0.5]], "relaxed_in": "r²SCAN", "starting_structure": "a calculated one from the Open Quantum Materials Database"}, "ground_state": {"method": "r²SCAN", "program": "our DFT code", "energy_above_hull_meV_per_atom": 13, "magnetic_order": "none"}, "run_times": {"this_property": ["Our DFT code, r²SCAN single point with Bader charges (9 atoms, 588 k-points): 47 s on 4 vCPUs (AMD EPYC)."]}}